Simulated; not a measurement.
{"material": "amorphous Si₇₄Zr₂₁B₅ oxynitride with 19% N", "family": "silicate glasses and oxynitrides", "design": {"base": "Si", "second": "B", "second_percent": 5, "third": "Zr", "third_percent": 21, "fourth": null, "fourth_percent": 0, "nitrogen": 19}, "nominal_atomic_percent": {"B": 1.78, "N": 12.22, "O": 52.11, "Si": 26.39, "Zr": 7.49}, "method": "One cell of this glass, which learned potentials quenched from the melt and DFT then relaxed. One cell's values scatter about the glass's. Springs kept the hot anions from pairing. So fast a quench leaves more disorder than a real glass has, and the composition may really crystallise or unmix. VASP then calculated the cells in r²SCAN+rVV10 at one k-point, without spin. A cell counts as relaxed if no force is over 0.15 eV/Å. A learned potential proposes how the ions follow a strain or a field, and directions in which it slides are pinned. That can leave one cell's modulus a fifth too high. The moduli are Voigt's averages, an upper bound. Neighbours are counted within 1.32 times the cation's usual distance to its three nearest anions, and their means are over the cations. The mean bond length averages each kind of bond's median. The formation energy is from the elements' crystals and molecules, whose runs had their own cutoff and k-meshes, with no correction. The electrons' responses are plain r²SCAN's. The spectrum is of independent electrons on a finer mesh, with the empty bands raised by HSE06's shift. Tauc's line is fitted where α is 30,000 to 200,000 per cm, and no gap is given where it ends well below the cells' lowest transitions. The index is at 633 nm, from ε∞ in a finite field, with that spectrum's dispersion.", "check_against_measurements": {"summary": "Against measurements on dense films and bulk glasses of oxides and oxynitrides, this method's mean error, and its root-mean-square error in a change, were: density 1% low and 5% (45 cases); Young's modulus 18% low and 21% (29 cases); index 1% high and 3% (34 cases); dielectric constant κ 3% low and 37% (76 cases); Tauc gap 13% low and 23% (31 cases, and 1 with no value). Over amorphous materials of all sorts, they were 1% high and 2% for 50 bond lengths, and 1% high and 13% for 53 coordination numbers. No formation energy or thermal conductivity was compared.", "properties": {"density": {"bar": "met", "least_change_taken_as_resolved": "12%"}, "Young's modulus": {"bar": "missed, with an error in a change of 21% (23% among films), against a bar of 11% and 64% for predicting no change", "least_change_taken_as_resolved": "26%"}, "refractive index": {"bar": "missed, with an error in a change of 4.1% among films, against a bar of 3.5% and 19% for predicting no change", "least_change_taken_as_resolved": "7%"}, "dielectric constant κ": {"bar": "missed, with an error in a change of 37% (45% among films), against a bar of 15% and 90% for predicting no change", "least_change_taken_as_resolved": "57%"}, "Tauc gap": {"bar": "missed, with an error in a change of 23%, against a bar of 9% and 39% for predicting no change", "least_change_taken_as_resolved": "26%"}, "mean bond length": {"bar": "missed, with an error in a change of 2.7% among films, against a bar of 2% and 22% for predicting no change", "least_change_taken_as_resolved": "4%"}, "mean coordination number": {"bar": "missed, with an error in a change of 13% (15% among films), against a bar of 10% and 69% for predicting no change", "least_change_taken_as_resolved": "17%"}}}, "atoms_in_the_cell": {"B": 2, "N": 12, "O": 53, "Si": 26, "Zr": 8}, "density_g_per_cm3": 3.176, "youngs_modulus_gpa": 112.653, "mean_coordination": 4.417, "mean_bond_length_angstrom": 1.786, "formation_energy_ev_per_atom": -2.645, "static_dielectric_constant": 7.727, "refractive_index": 1.759, "tauc_gap_ev": 4.404, "bulk_modulus_gpa": 84.316, "shear_modulus_gpa": 44.097, "electronic_dielectric_constant": 3.024, "hse06_gap_between_levels_at_gamma_ev": 4.509, "failures": [], "structure_from_the_learned_potential": {"cubic_cell_side_angstrom": 10.944, "positions_angstrom": {"B": [[8.791, 0.067, 4.669], [4.371, 3.469, 9.373]], "N": [[10.925, 6.345, 10.551], [4.743, 0.598, 3.49], [6.651, 8.922, 10.133], [3.975, 3.254, 7.955], [3.912, 3.307, 3.083], [8.771, 4.778, 9.789], [5.471, 6.473, 0.295], [6.671, 0.391, 8.757], [8.685, 10.795, 10.683], [6.416, 4.944, 2.83], [10.105, 2.49, 0.316], [2.04, 1.381, 4.375]], "O": [[1.386, 4.717, 8.804], [4.201, 8.815, 2.348], [8.136, 2.255, 9.496], [4.996, 4.12, 5.339], [0.203, 0.188, 1.062], [8.773, 5.393, 7.216], [5.745, 9.392, 7.455], [7.693, 8.47, 5.605], [8.006, 6.159, 0.979], [1.43, 7.293, 8.155], [1.254, 9.914, 3.204], [5.53, 7.101, 6.371], [7.453, 0.173, 4.443], [9.656, 0.841, 5.444], [2.38, 3.511, 6.113], [2.577, 6.679, 10.407], [8.991, 4.096, 2.506], [7.009, 6.558, 8.928], [10.439, 2.793, 8.547], [3.557, 5.673, 1.703], [8.127, 9.086, 1.757], [1.742, 4.81, 3.557], [2.004, 3.803, 1.117], [6.34, 7.497, 2.764], [5.433, 9.04, 4.709], [2.494, 9.685, 8.033], [2.931, 8.058, 6.069], [4.145, 6.805, 4.206], [0.538, 1.675, 6.675], [8.66, 2.715, 6.753], [10.457, 4.122, 5.535], [6.287, 10.742, 1.078], [3.93, 4.532, 10.123], [9.361, 0.445, 8.05], [5.187, 2.522, 9.829], [7.926, 4.451, 4.945], [0.725, 9.0, 9.95], [5.706, 1.359, 6.085], [3.46, 5.672, 6.696], [6.657, 4.104, 7.975], [9.108, 7.855, 10.443], [0.719, 9.332, 6.184], [2.925, 1.201, 1.774], [0.032, 8.514, 1.401], [9.542, 10.0, 4.081], [2.437, 9.774, 0.776], [8.734, 6.502, 3.553], [0.198, 2.574, 2.762], [6.451, 2.532, 3.846], [8.943, 1.322, 2.151], [1.938, 1.852, 9.72], [4.39, 10.293, 9.915], [4.521, 7.731, 9.187]], "Si": [[1.801, 8.561, 7.106], [7.443, 9.765, 0.463], [3.384, 1.624, 3.365], [1.048, 9.758, 1.637], [3.847, 4.128, 6.496], [9.144, 6.198, 10.686], [4.94, 8.043, 3.514], [8.972, 4.207, 6.132], [6.488, 6.205, 1.644], [9.725, 2.781, 2.06], [1.275, 6.186, 9.411], [7.713, 5.191, 8.444], [8.225, 0.625, 9.218], [5.77, 9.956, 9.02], [9.878, 1.645, 7.076], [2.791, 4.432, 2.4], [10.71, 8.065, 10.784], [6.05, 1.092, 4.523], [5.953, 7.396, 9.851], [3.877, 5.823, 0.115], [8.052, 5.026, 3.46], [9.429, 3.197, 9.778], [4.011, 6.898, 5.848], [5.434, 3.794, 3.756], [9.622, 0.767, 0.764], [6.177, 8.572, 6.137]], "Zr": [[4.415, 10.616, 1.561], [6.002, 2.208, 7.941], [1.449, 2.036, 0.624], [1.039, 3.271, 4.595], [1.652, 2.902, 8.065], [0.648, 10.816, 4.871], [2.86, 8.922, 9.776], [8.252, 8.402, 3.644]]}}, "structure_relaxed_by_dft": {"cubic_cell_side_angstrom": 10.93, "positions_angstrom": {"B": [[8.772, 0.077, 4.64], [4.366, 3.453, 9.373]], "N": [[10.912, 6.341, 10.532], [4.728, 0.589, 3.481], [6.637, 8.915, 10.125], [3.981, 3.236, 7.951], [3.909, 3.3, 3.064], [8.757, 4.769, 9.78], [5.462, 6.477, 0.294], [6.651, 0.383, 8.754], [8.677, 10.776, 10.665], [6.405, 4.94, 2.826], [10.074, 2.48, 0.319], [2.027, 1.395, 4.37]], "O": [[1.395, 4.704, 8.791], [4.21, 8.813, 2.329], [8.12, 2.243, 9.456], [4.988, 4.107, 5.331], [0.206, 0.187, 1.074], [8.762, 5.397, 7.21], [5.732, 9.385, 7.442], [7.695, 8.477, 5.592], [7.999, 6.153, 0.982], [1.451, 7.29, 8.154], [1.277, 9.9, 3.21], [5.542, 7.089, 6.363], [7.435, 0.162, 4.419], [9.628, 0.857, 5.425], [2.378, 3.502, 6.114], [2.576, 6.673, 10.405], [8.969, 4.079, 2.508], [7.011, 6.564, 8.924], [10.429, 2.782, 8.533], [3.569, 5.673, 1.712], [8.131, 9.074, 1.755], [1.747, 4.817, 3.568], [1.991, 3.822, 1.116], [6.339, 7.493, 2.767], [5.416, 9.037, 4.71], [2.505, 9.688, 8.015], [2.94, 8.054, 6.063], [4.15, 6.797, 4.202], [0.531, 1.659, 6.654], [8.63, 2.712, 6.756], [10.443, 4.115, 5.554], [6.29, 10.738, 1.089], [3.931, 4.526, 10.112], [9.342, 0.43, 8.024], [5.179, 2.499, 9.837], [7.905, 4.436, 4.945], [0.713, 8.999, 9.92], [5.7, 1.352, 6.077], [3.466, 5.662, 6.7], [6.642, 4.115, 7.967], [9.088, 7.849, 10.421], [0.705, 9.313, 6.184], [2.91, 1.207, 1.771], [0.029, 8.503, 1.395], [9.541, 10.004, 4.058], [2.432, 9.764, 0.768], [8.732, 6.482, 3.552], [0.202, 2.577, 2.756], [6.443, 2.525, 3.835], [8.937, 1.304, 2.169], [1.962, 1.853, 9.714], [4.375, 10.278, 9.922], [4.514, 7.736, 9.161]], "Si": [[1.806, 8.555, 7.095], [7.434, 9.754, 0.466], [3.377, 1.617, 3.368], [1.049, 9.743, 1.643], [3.848, 4.116, 6.498], [9.135, 6.189, 10.675], [4.935, 8.042, 3.507], [8.952, 4.204, 6.134], [6.479, 6.203, 1.641], [9.707, 2.769, 2.06], [1.278, 6.172, 9.402], [7.703, 5.195, 8.439], [8.211, 0.605, 9.196], [5.748, 9.936, 9.013], [9.851, 1.631, 7.048], [2.79, 4.439, 2.403], [10.69, 8.063, 10.762], [6.031, 1.084, 4.508], [5.944, 7.394, 9.835], [3.877, 5.818, 0.119], [8.035, 5.013, 3.461], [9.411, 3.188, 9.764], [4.016, 6.886, 5.846], [5.426, 3.787, 3.746], [9.605, 0.751, 0.772], [6.177, 8.568, 6.128]], "Zr": [[4.404, 10.61, 1.523], [6.011, 2.206, 7.939], [1.452, 2.047, 0.631], [1.037, 3.278, 4.592], [1.644, 2.883, 8.048], [0.65, 10.807, 4.869], [2.84, 8.904, 9.762], [8.265, 8.389, 3.634]]}}, "run_times": ["melt and quench on the learned potential PET-MAD-S 1.6 (with VASP's single points, to correct its pressure), 6 runs (98 to 101 atoms): 10,072 to 12,239 s each on 4 vCPUs (AMD EPYC).", "r²SCAN+rVV10 relaxation in VASP, 6 runs (98 to 101 atoms): 242 to 952 s each on 16 vCPUs (AMD EPYC, Intel Xeon).", "r²SCAN response to a field in VASP, 4 runs (98 to 101 atoms): 799 to 1,917 s each on 16 vCPUs (AMD EPYC, Intel Xeon).", "r²SCAN+rVV10 force constants in VASP, 4 runs (98 to 101 atoms): 268 to 687 s each on 16 vCPUs (AMD EPYC).", "r²SCAN+rVV10 elastic constants in VASP, 6 runs (98 to 101 atoms): 547 to 1,282 s each on 16 vCPUs (AMD EPYC, Intel Xeon).", "HSE06 levels in VASP, 4 runs (98 to 101 atoms): 141 to 304 s each on 16 vCPUs (AMD EPYC, Intel Xeon).", "r²SCAN optical spectrum in VASP, 4 runs (98 to 101 atoms): 346 to 1,147 s each on 16 vCPUs (AMD EPYC, Intel Xeon)."]}